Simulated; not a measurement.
{"formula": "La3Rh2", "space_group": "R-3", "property": "electric field gradients and quadrupole couplings", "method": {"name": "r²SCAN", "program": "dft", "known_error": "In our tests on 74 crystals, none a known magnet or with a U, 83 quadrupole couplings lay typically 10% from the measured ones, but small ones can be far off, and in four salts with nearly degenerate d orbitals Fe's Mössbauer splittings were mostly 1.6 to 3 times too large."}, "notes": ["The gradients are for atoms at rest. Vzz is the tensor's principal value of largest size. A coupling is the size of eQVzz/h, for the isotope's tabulated quadrupole moment Q (Stone, IAEA, INDC(NDS)-0833, 2021). A site's number counts its element's sites in the structure's order.", "The gradients are those of the magnetic state, whose order, uneven filling of the orbitals or slight distortion can give a site a gradient or an asymmetry that the structure's symmetry forbids. Where it makes a site's atoms differ, the largest is given. An NQR line leaves out the hyperfine field of that order, which would split it."], "caution": "Some of these results are doubtful; see the notes after them.", "values": {"sites": {"La1": {"Vzz_1e21_V_per_m2": 5.17, "asymmetry": 0.0, "Vzz_axis": "along c", "isotope": "139La", "quadrupole_coupling_size_MHz": 25.8, "highest_NQR_line_MHz": 5.52}, "La2": {"Vzz_1e21_V_per_m2": 5.23, "asymmetry": 0.0, "Vzz_axis": "along c", "isotope": "139La", "quadrupole_coupling_size_MHz": 26.1, "highest_NQR_line_MHz": 5.59}, "La3": {"Vzz_1e21_V_per_m2": -4.18, "asymmetry": 0.64, "Vzz_axis": "at 77° to its shortest bond (to Rh)", "isotope": "139La", "quadrupole_coupling_size_MHz": 20.8, "highest_NQR_line_MHz": 4.27}, "Rh": {"Vzz_1e21_V_per_m2": -6.99, "asymmetry": 0.77}}}, "structure": {"cell": {"a": 8.961, "c": 17.165}, "sites": [["La", "3a", 0, 0, 0], ["La", "6c", 0, 0, 0.2023], ["La", "18f", 0.0186, 0.2647, 0.593], ["Rh", "18f", 0.0196, 0.6141, 0.5709]], "relaxed_in": "r²SCAN", "starting_structure": "a calculated one from the Materials Project"}, "ground_state": {"method": "r²SCAN", "program": "dft", "energy_above_hull_meV_per_atom": 18, "magnetic_order": "ferromagnetic", "kind_of_order_is_decided_in_this_method": false}, "notes_on_the_results": {"notes": ["At Rh, a coarser mesh of k-points may change the gradient by up to a quarter, or by 0.04 × 10²¹ V/m² where it is small.", "The remaining notes are on the crystal's structure and ground state.", "The magnetic order is undecided, since the lowest states are too close to rank with confidence. DFT often gives a metal weak moments that the real one lacks, so this one's may not be real."]}, "run_times": {"this_property": ["r²SCAN single point with electric field gradients (15 atoms, 576 k-points, spin-polarised): 11 min on 16 vCPUs (Intel Xeon).", "r²SCAN single point with electric field gradients (15 atoms, 324 k-points, spin-polarised): 7.3 min on 4 vCPUs (Intel Xeon).", "Together these used 3.4 vCPU-hours."]}}